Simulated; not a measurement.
{"property": "capture of carriers at a defect's level", "host": "α-quartz SiO₂", "formula": "SiO2", "space_group": "P3_221", "defect": "B on a site of Si next to Ge on a site of Si", "symbol": "B_Si–Ge_Si", "level": "(-2/-3)", "method": "Every value is calculated by DFT, and not measured, in our plane-wave PAW DFT code. Each is under its method's name: the screened hybrid HSE06; DD-r²SCAN, which is r²SCAN with a share of 1/ε∞ = 0.417 of unscreened exact exchange; the middle-range hybrid HISS; or plain r²SCAN, whose gap is too narrow. The cell has 144 sites, on r²SCAN's lattice, with one mean-value k-point and smooth cutoffs centred on 510 eV (HSE06 and HISS) and 540 eV (DD-r²SCAN and r²SCAN). Each charge's start came from a search of many sites, shapes and spins in r²SCAN and HSE06, on an earlier build. HSE06 relaxed those starts. To find two states that a downhill path joins, one charge's structure is then given the other charge and relaxed. Each method relaxed both states at those spins, and followed each along the line through the minima, with closed shells kept unpolarised. Lower electronic states were searched for at both minima's structures, and not at the other points. The points take a looser SCF tolerance than the default, which moved a test's energy by under 0.2 meV. Where the carrier leaves its orbital on the defect, the difference of the two curves is extended as a straight line. Levels have Kumagai and Oba's correction (Phys. Rev. B 89, 195205), and count from that method's own band edges. The ions beyond the cell are added, as a second vibration that a point charge displaces, to the relaxation energies, Huang–Rhys factors, light, barriers and cross-sections. Cross-sections follow Alkauskas, Yan and Van de Walle (Phys. Rev. B 90, 075202), on each method's anharmonic curves. All take HSE06's electron–phonon coupling with the bands within 26 meV of the edge, uncorrected for the cell's charge, and a point charge's Sommerfeld factor at HSE06's harmonic mean mass. That analysis is by our own code. There is no spin–orbit coupling, dispersion term, vibrational entropy or narrowing of the gap by vibrations.", "lab_check": {"result": "This kind missed most of the marks that were set before it was compared with measurements. Only its levels passed. The figures are HSE06's, mostly for Si, Ge and GaN, and no gate oxide or silicon nitride was checked.", "levels": "Passed in HSE06 and DD-r²SCAN, and missed in the other two. 55 of 57 were found, and missed by 0.13 eV on average (10% of the gap), and by up to 0.67. DD-r²SCAN's missed by 0.13, HISS's by 0.18 and r²SCAN's by 0.28. Differences within a host missed by 0.14 eV, which is 90% of their mean size, though those over 0.2 eV had the right sign in 93% of pairs. The only three in oxides (Ga₂O₃ and ZnO) were all about 0.4 eV too shallow (34 to 71% of their depth). HSE06's gaps of GaN and AlN are 8% too narrow, and the other hybrids' 5 to 16% too wide. Oxides' gaps may be further off.", "relaxation_energies": "Missed. 20 were too large by 0.17 eV on average (53% of the measured mean), as an offset and not a factor, and the other hybrids' were larger still. In GaN about 0.07 eV of that comes from how the measured ones are defined. Changes within a host were good to 28%, and those over 0.1 eV had the right sign in 96% of pairs. Ten phonon energies were 37% too low, largely as they leave out the ions beyond the cell.", "light": "Missed. All 16 energies were too low, by 0.45 eV on average (17%; DD-r²SCAN's missed by 12% and HISS's by 11%) and by up to 1.3 in ZnO, though changes over 0.2 eV within a host all had the right sign. Ten widths in GaN were within 11% on average, but their order was unreliable.", "cross_sections": "Missed badly. 30 of 44 got a value. The 16 that release under three times their relaxation energy were off by a median factor of 10, and by up to 10⁵. The other 14 were off by a median factor of about 6,000, and by up to 10¹⁰ or more, nearly all too low, as were all 7 at attractive centres.", "barriers": "Missed. The cross-sections' own had a value for only 11, which missed by 0.02 eV on average, or as much as their size. Of the 16 classical barriers on the curves, 8 were under 0.1 eV, and the rest were 0.12 to 2.3 eV. So a high barrier or a small cross-section here doesn't show that the real capture is slow."}, "known_error": "A random sample, of 69 levels of 25 defects, was repeated in HSE06 in a cell about twice as large, at one k-point. In gaps over 2 eV the levels moved by 0.3% of the gap on average, the relaxation energies by 1.5% of their mean and the barriers by 5% of theirs. In narrower gaps those were 1.3%, 7% and 27%, the last mostly in a few cases. Cross-sections typically moved under twofold, but at worst by over 10⁵ (in Ge). By the later, fuller set of those repeats, about one in nine distances between the minima, and one in seven Huang–Rhys factors, moved by 10% or more. Searching 26 crossings in all coordinates changed their barriers by about 20% of their mean, and lowered 5 by over 0.1 eV. In a small cell, VASP's HSE06 repeated 172 sums of the two relaxation energies to 0.3% of their mean in the wider gaps, and to 0.5% in the narrower. In one more it ended in another electronic state, and was 55% higher. A barrier that rests on an extended curve is rough. Searching 61 defects again, with three times the random moves, found a lower state at 7 of their 183 stable charges (4%).", "definitions": "Q is the mass-weighted distance along the straight line from the higher charge's minimum (x = 0) to the lower's (x = 1). A charge's relaxation energy is its energy at the other's structure above its own minimum. Its phonon energy is from the cell's curvature along Q about that minimum, and its Huang–Rhys factor counts the phonons in its relaxation. A barrier on the curves is the least classical energy at which the two states meet, with the carrier at its band's edge. Tunnelling or a crossing off the line can make a real activation energy far lower, and a repulsive centre's field adds to it. Marcus's is (released − λ)²/4λ, for the mean relaxation energy λ, where the two are within twofold. A capture is inverted if it releases more than the final charge's relaxation energy. Light's energies are vertical ones, between the level and that band's edge. They're given where they lie in the gap and both charges keep the carrier on the defect, and don't show that it glows. A width is at half height, for a Gaussian. It takes one vibration along the line for all those in the cell, and so is narrower than they would give wherever soft and stiff ones both take part. A cross-section is for direct capture by many phonons alone, into one final structure, and is the coefficient over √(3kT/m), with the density-of-states mass. It leaves out capture through excited or hydrogen-like states, other vibrations, Auger capture and light, so a real one can be far larger. The carrier is taken to be in its band, though many oxides trap holes by themselves. A host's atom between the sites, with an empty site beside it, has sometimes just swung aside by about 1 Å, with its bonds whole. A small v is a vacancy.", "notes_with_values_in_HSE06_unless_they_name_another_method": ["Some of these results are doubtful; see the notes after them."], "band_gap_eV": {"HSE06": 7.82, "DD-r²SCAN": 10.58, "HISS": 8.97, "r²SCAN": 6.61}, "level_above_valence_band_eV": {"HSE06": 7.03, "DD-r²SCAN": 9.05, "HISS": 7.89, "r²SCAN": 6.19}, "distance_between_the_minima_u½Å": {"HSE06": 4.6, "DD-r²SCAN": 4.8, "HISS": 4.7, "r²SCAN": 4.68}, "longest_move_of_an_atom_Å": {"HSE06": 0.72, "DD-r²SCAN": 0.75, "HISS": 0.73, "r²SCAN": 0.72}, "part_of_each_relaxation_energy_from_ions_beyond_the_cell_eV": 0.33, "states": [{"charge": -2, "net_spin_μB": 1, "structure_in_HSE06": "One B lies on a 4-fold site of Si, with 4 O at 1.43 to 1.50 Å. One Ge lies 0.43 Å from a 4-fold site of Si, with 4 O at 1.82 to 1.96 Å. Those two atoms are 2.87 Å apart.", "relaxation_energy_eV": {"HSE06": 1.92, "DD-r²SCAN": 2.24, "HISS": 2.14, "r²SCAN": 1.85}, "phonon_energy_meV": {"HSE06": 39, "DD-r²SCAN": 45, "HISS": 43, "r²SCAN": 38}, "Huang_Rhys_factor": {"HSE06": 43.0, "DD-r²SCAN": 45.0, "HISS": 45.0, "r²SCAN": 42.0}}, {"charge": -3, "net_spin_μB": 0, "structure_in_HSE06": "One O lies between the sites, with 1 B at 1.44 Å, 1 Si at 1.72 Å and 1 O at 2.18 Å. One B lies 0.59 Å from a 4-fold site of Si, with 4 O at 1.44 to 1.51 Å and 1 Si at 2.27 Å. One Ge lies 0.52 Å from a 4-fold site of Si, with 4 O at 1.90 to 2.42 Å. A 2-fold site of O is empty, 1.49 Å from the O, 2.11 Å from the B and 1.19 Å from the Ge.", "relaxation_energy_eV": {"HSE06": 2.4, "DD-r²SCAN": 2.62, "HISS": 2.62, "r²SCAN": 2.14}, "phonon_energy_meV": {"HSE06": 63, "DD-r²SCAN": 66, "HISS": 65, "r²SCAN": 62}, "Huang_Rhys_factor": {"HSE06": 35.0, "DD-r²SCAN": 37.0, "HISS": 38.0, "r²SCAN": 32.0}}], "electron_capture": {"reaction": "B_Si–Ge_Si(-2) + e⁻ → B_Si–Ge_Si(-3)", "centre": "repulsive", "energy_released_eV": {"HSE06": 0.79, "DD-r²SCAN": 1.53, "HISS": 1.09, "r²SCAN": 0.42}, "Marcus's_barrier_eV": {"HSE06": 0.22, "DD-r²SCAN": 0.08, "HISS": 0.17, "r²SCAN": 0.31}, "absorbed_light_that_frees_the_carrier_eV": {"HSE06": 2.71, "DD-r²SCAN": 3.77, "HISS": 3.22, "r²SCAN": 2.27}, "doubts_on_the_cross_section": "A point charge overstates the repulsion of so heavy or weakly screened a carrier.", "direct_multiphonon_cross_section_at_300_K_cm²": {"HSE06": "under 1e-24", "DD-r²SCAN": "under 1e-24", "HISS": "under 1e-24", "r²SCAN": "under 1e-24"}, "in_HSE06": {"coupling_eV_per_u½Å": 0.067, "coupling_taken_at": "B_Si–Ge_Si(-3)", "Sommerfeld_factor_at_300_K": 1.3e-08}}, "hole_capture": {"reaction": "B_Si–Ge_Si(-3) + h⁺ → B_Si–Ge_Si(-2)", "centre": "attractive", "energy_released_eV": {"HSE06": 7.03, "DD-r²SCAN": 9.05, "HISS": 7.89, "r²SCAN": 6.19}, "barrier_on_the_curves_eV": {"HSE06": "over 2.5", "DD-r²SCAN": "over 2.5", "HISS": "over 2.5", "r²SCAN": "over 2.5"}, "Marcus's_barrier_eV": {"HSE06": "over 2.5", "DD-r²SCAN": "over 2.5", "HISS": "over 2.5", "r²SCAN": 2.2}, "emitted_light_eV": {"HSE06": 5.11, "DD-r²SCAN": 6.81, "HISS": 5.75, "r²SCAN": 4.34}, "its_width_at_0_K_eV": {"HSE06": 0.58, "DD-r²SCAN": 0.58, "HISS": 0.58, "r²SCAN": 0.57}, "doubts_on_the_cross_section": "In HSE06 the capture releases over three times its relaxation energy, where one vibration gives far too little, and other routes usually take over. An attractive centre often captures much faster through its hydrogen-like states.", "direct_multiphonon_cross_section_at_300_K_cm²": {"HSE06": "under 1e-24", "DD-r²SCAN": "under 1e-24", "HISS": "under 1e-24", "r²SCAN": "under 1e-24"}, "in_HSE06": {"coupling_eV_per_u½Å": 0.0058, "coupling_taken_at": "B_Si–Ge_Si(-2)", "Sommerfeld_factor_at_300_K": 190.0}}, "agreement_between_methods": {"the_level_lies": {"in the gap's upper half": "HSE06, DD-r²SCAN, HISS and r²SCAN"}, "the_lower_barrier_on_the_curves_is": {"the electron's": "HSE06, DD-r²SCAN, HISS and r²SCAN"}, "the_electron's_capture_is": {"not inverted": "HSE06, DD-r²SCAN, HISS and r²SCAN"}, "the_hole's_capture_is": {"inverted": "HSE06, DD-r²SCAN, HISS and r²SCAN"}, "range_of_λ_among_the_hybrids_as_percent_of_its_mean": 11}, "atoms_in_HSE06": {"orbital_that_takes_the_carrier": "By Löwdin's projections at x = 0.5 and one k-point, which can make like atoms differ, it has 50% on Ge1 (mostly s), 19% on O1 (mostly p) and 12% on O7 (mostly p), and 1% on the half of the atoms that is furthest from the defect.", "bonds_and_near_distances_that_change_most_Å_from_-2_to_-3": ["O1–Si1 2.694 → 1.724", "O1–Ge1 1.818 → 2.425", "Si1–B1 2.690 → 2.274", "O8–Si1 1.636 → 1.754", "Si1–O2 1.595 → 1.696", "O6–Ge1 1.832 → 1.924"], "columns": "atom | place at x = 0, in Å from the defect's middle | move to x = 1, in Å | moments at x = 0 and 1, in μB | Bader charges likewise", "nearest_atoms": ["B1 | 0.49 -0.98 0.92 | -0.01 -0.26 0.20 | 0.01 0.00 | 2.45 2.43", "Ge1 | -0.49 0.98 -0.92 | 0.10 0.05 0.04 | 0.46 0.00 | 1.97 1.45", "O1 | -0.26 0.21 0.71 | -0.30 -0.45 0.47 | 0.18 0.00 | -1.44 -1.62", "O2 | -0.24 -1.70 1.99 | 0.18 -0.41 0.17 | 0.02 0.00 | -1.64 -1.63", "O3 | 1.88 -0.70 1.34 | -0.04 -0.03 0.06 | 0.00 0.00 | -1.65 -1.65", "O4 | 0.57 -1.87 -0.29 | -0.01 -0.06 0.07 | 0.01 0.00 | -1.65 -1.65", "O5 | -1.79 -0.08 -1.63 | 0.02 0.03 0.03 | 0.03 0.00 | -1.53 -1.55", "O6 | -1.66 2.31 -0.43 | -0.08 0.04 -0.02 | 0.03 0.00 | -1.54 -1.56", "O7 | -0.09 1.79 -2.67 | -0.01 0.02 -0.02 | 0.16 0.00 | -1.53 -1.58", "Si1 | -1.67 -1.21 2.51 | 0.21 0.05 -0.19 | 0.00 0.00 | 3.34 3.33", "O8 | -2.29 -2.52 3.28 | 0.05 0.04 -0.10 | 0.00 0.00 | -1.68 -1.67"]}, "curves_in_HSE06": {"columns": "x | Q in u½Å | the cell's energy in eV above its own minimum, of B_Si–Ge_Si(-2) | of B_Si–Ge_Si(-3). Brackets mark a point that the curve leaves out, as one charge's electrons are changing their state there or before it, and a dash one that wasn't obtained.", "points": ["-0.66 | -3.03 | 2.610 | (5.306)", "-0.50 | -2.32 | 1.422 | (4.135)", "-0.35 | -1.61 | 0.629 | (3.271)", "-0.21 | -0.99 | 0.213 | (2.704)", "0.00 | 0.00 | 0.000 | 2.068", "0.17 | 0.77 | 0.092 | 1.680", "0.33 | 1.53 | 0.310 | 1.314", "0.50 | 2.30 | 0.579 | 0.935", "0.67 | 3.07 | 0.856 | 0.540", "0.83 | 3.84 | 1.154 | 0.179", "1.00 | 4.60 | 1.588 | 0.000", "1.16 | 5.34 | 2.418 | 0.306", "1.22 | 5.59 | 2.906 | 0.628", "1.30 | 5.98 | 3.970 | 1.457", "1.37 | 6.32 | 5.376 | 2.674"]}, "host_crystal": {"primitive_cell_Å": ["4.9192 0.0000 0.0000", "-2.4596 4.2602 0.0000", "0.0000 0.0000 5.4160"], "supercell_matrix": [[-2, 1, 0], [-2, -3, 0], [2, 1, 2]], "nearest_image_Å": 13, "means_over_directions_in_r²SCAN": {"optical_permittivity": 2.4, "static_permittivity": 4.5, "mean_longitudinal_optical_phonon_meV": 124}, "masses_of_one_band_and_valley_in_HSE06": {"electron": {"density_of_states": 0.49, "harmonic_mean": 0.49}, "hole": {"density_of_states": 4.2, "harmonic_mean": 3.0}}}, "notes_on_the_results": {"notes_with_values_in_HSE06_unless_they_name_another_method": ["B_Si–Ge_Si(-2) is never the lowest charge (a negative U), by at least 1.06 eV: -1 and -3 are equal at 7.12 eV from the valence band's edge.", "This B_Si–Ge_Si(-3) lies 0.97 eV above the lowest that was found at that charge, and so is metastable. The level between the two charges' lowest states is at 6.06 eV from the valence band's edge.", "In the search for starts this pair at -2 lay above its separated parts at every Fermi level, so there it isn't bound, and would last only while they can't move.", "In HSE06, DD-r²SCAN, HISS and r²SCAN the charge correction of B_Si–Ge_Si(-3) is large or fits poorly, so the level is less sure.", "In HSE06, DD-r²SCAN, HISS and r²SCAN an atom moves by over 0.6 Å, so one straight vibration describes the change only roughly.", "A level that involves a strongly relaxed state can depend on the cell. "]}, "run_times": ["HSE06 relaxation and search for lower electronic states in our DFT code, 4 runs (144 atoms): 20 to 23 s each on one H100.", "HSE06 in our DFT code: both charges' relaxations, the points of both curves, and the searches for lower electronic states (144 atoms): 204 s on one H100.", "HSE06 relaxation of the perfect supercell, and band edges in the primitive cell, in our DFT code (144 atoms): 15 s on one H200.", "HSE06 electron–phonon couplings with the band edges in our DFT code (144 atoms): 118 s on one H100.", "DD-r²SCAN in our DFT code: both charges' relaxations, the points of both curves, and the searches for lower electronic states (144 atoms): 208 s on one H100.", "DD-r²SCAN relaxation of the perfect supercell, and band edges in the primitive cell, in our DFT code (144 atoms): 14 s on one H200.", "HISS in our DFT code: both charges' relaxations, the points of both curves, and the searches for lower electronic states (144 atoms): 190 s on one H100.", "HISS relaxation of the perfect supercell, and band edges in the primitive cell, in our DFT code (144 atoms): 24 s on one H200.", "r²SCAN in our DFT code: both charges' relaxations, the points of both curves, and the searches for lower electronic states (144 atoms): 697 s on 32 vCPUs (Intel Xeon 6975P-C).", "r²SCAN relaxation of the perfect supercell, and band edges in the primitive cell, in our DFT code (144 atoms): 10 s on 32 vCPUs (AMD EPYC)."]}